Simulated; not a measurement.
{"formula": "Ag2BiO3", "space_group": "Pnn2", "property": "self-trapping of a carrier as a small polaron", "of": {"carrier": "hole"}, "method": {"name": "r²SCAN supercell at one k-point, searched from several distortions in PBEsol, with the carrier's self-interaction avoided by taking its energy from an orbital of the distorted, neutral cell and its forces from a run with a twentieth of it, and corrected for the cell's size", "program": "VASP 6.6.1, with our DFT code for the permittivities, and pydefect 0.10.1 for the correction", "known_error": "In 34 cases in oxides and halides, of which only three were free holes, it agreed with measurement on whether a carrier traps itself."}, "notes": ["The values leave out spin–orbit coupling.", "The remaining notes are on the crystal's structure and ground state.", "r²SCAN puts Cu's and Ag's filled d levels too high, so such a compound's gap is typically 0.8 to 1.5 eV too narrow, and can close."], "caution": "Some of these results are doubtful; see the notes after them.", "values": {"trapping_energy_eV": null}, "structure": {"cell": {"a": 6.041, "b": 6.302, "c": 9.595}, "sites": [["Ag", "4c", 0.0278, 0.2532, 0], ["Ag", "4c", 0.2467, 0.0011, 0.2569], ["Bi", "2a", 0, 0, 0.6459], ["Bi", "2b", 0, 0.5, 0.3554], ["O", "4c", 0.1085, 0.7139, 0.5075], ["O", "4c", 0.1738, 0.6844, 0.1968], ["O", "4c", 0.1969, 0.8214, 0.8186]], "relaxed_in": "r²SCAN", "starting_structure": "a measured one from the Crystallography Open Database"}, "ground_state": {"method": "r²SCAN", "program": "our DFT code", "energy_above_hull_meV_per_atom": 0, "magnetic_order": "none"}, "notes_on_the_results": {"notes": ["The supercell has 96 atoms, and its images lie 12.1 Å apart. In that cell, at one mean-value k-point, away from Γ, VASP relaxed four starting distortions with PBEsol, in which none gave a state that counts as trapped, and then the likeliest of them with r²SCAN. In r²SCAN, at that k-point, the undistorted cell's highest filled orbital is 62% on O, 22% on Ag and 16% on Bi, counting only what lies within spheres about the atoms. The hole's level is the energy of the highest filled orbital of the distorted, neutral cell.", "Self-trapping energy: not settled, since from one starting structure its level reached the other band edge, which a semilocal gap puts too near, and the method can't follow it there.", "In the lowest localised structure that was reached in r²SCAN, by a relaxation that didn't finish, the hole costs 1.36 eV more than a free one at the valence-band top, and its level lies 0.29 eV above that edge. That energy includes anything that the crystal would gain by the same distortion without the hole. These numbers, and the structure below, are only for information and may be wrong.", "19% of its orbital is on one O, with 16% on another O and 14% in all on two Ag nearby. The first O's 2 bonds to Ag, of 2.12 to 2.27 Å, lengthen by 0.17 Å, and its 2 bonds to Bi, of 2.20 to 2.33 Å, lengthen by between 0.02 and 0.04 Å. The O moves 0.28 Å relative to those neighbours. Of the atoms that hold it, two O close from 2.70 to 2.16 Å.", "These energies already include pydefect's correction for the cell's small size, mostly for the ions' polarisation beyond it. It lowers the hole's energy by 0.12 eV and deepens its level by 0.22 eV, but those parts depend on the supercell. The correction uses a high-frequency permittivity of 8.1 to 9.0 by axis, and a static permittivity of 20 to 23 by axis."]}, "run_times": {"this_property": ["Our DFT code, r²SCAN single point (24 atoms, 24 k-points): 17 s on 4 vCPUs (AMD EPYC).", "Our DFT code, r²SCAN DFPT Γ-point phonons, permittivity and Born charges with their ground state (24 atoms, 72 k-points, further k-points of its own for the field's response): 3.7 min on 16 vCPUs (AMD EPYC).", "pydefect, finite-size charge corrections: 2 s on 4 vCPUs (AMD EPYC)."]}}